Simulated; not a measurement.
{"formula": "Rb3CuO3", "space_group": "P-1", "property": "band gap", "method": {"name": "HSE06, without phonons or spin–orbit coupling, but for the values that name the coupling", "program": "dft", "known_error": "In our one test on a compound with trivalent Cu, Ag or Au, the mixed-valent AgO, HSE06's gap was a few tenths of an eV narrower than the measured one, though it often overstates other metals' gaps between d levels."}, "notes": ["If this gap lies between the filled and the empty d levels of Cu, HSE06 may overstate it, since in pyrite it sets such levels over 1 eV farther apart than GW does (Zhang and Jiang, 2021, Front. Chem. 9, 747972)."], "structure": {"cell": {"a": 6.278, "b": 7.048, "c": 6.899, "alpha": 78.09, "beta": 65.05, "gamma": 86.08}, "sites": [["Rb", "2i", 0.19, 0.0598, 0.099], ["Rb", "2i", 0.2073, 0.652, 0.4683], ["Rb", "2i", 0.259, 0.5871, 0.9532], ["Cu", "2i", 0.3414, 0.1576, 0.5113], ["O", "2i", 0.1363, 0.2755, 0.7323], ["O", "2i", 0.2795, 0.3235, 0.3], ["O", "2i", 0.4351, 0.9713, 0.6954]], "relaxed_in": "r²SCAN", "starting_structure": "a guess, made by putting other elements into another crystal's structure, and relaxing or resizing it with learned potentials"}, "values": {"band_gap_eV": 2.67, "gap_type": "direct", "valence_top_at": "Γ", "conduction_bottom_at": "Γ", "least_direct_gap_eV": 2.67, "band_gap_with_spin_orbit_eV": 2.67}, "ground_state": {"method": "r²SCAN", "program": "dft", "energy_above_hull_meV_per_atom": 0, "band_gap_eV": 1.47, "magnetic_order": "none"}, "notes_on_the_results": {"notes": ["Spin–orbit coupling doesn't change the gap in r²SCAN on this structure, and so is taken not to change HSE06's.", "In hindsight, the test on AgO probably shows no error of HSE06's."]}, "run_times": {"this_property": ["HSE06 single point (14 atoms, 64 k-points): 26 s on 32 vCPUs (Intel Xeon).", "r²SCAN+SOC single point with band energies (14 atoms, 48 k-points, with a search for the band edges over many further k-points): 17 s on 16 vCPUs (Intel Xeon).", "Together these used 18 vCPU-minutes.", "Of these, the runs added for a study of the band edges with spin–orbit coupling (methods run: r²SCAN+SOC) used 4.5 vCPU-minutes.", "A calculation may also rest on runs that weren't added for it."]}}